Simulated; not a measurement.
{"formula": "LiTaO2", "space_group": "P6_3/mmc", "property": "point defect", "of": {"defect": "N on O's site"}, "method": {"name": "HSE06 supercell at one k-point, with the atoms held where r²SCAN left them after a search in PBEsol, and corrected for its size", "program": "VASP 6.6.1, with our DFT code for the band gap and the permittivities, and pydefect 0.10.1 for the correction", "known_error": "Only two deep acceptors' levels were checked, which were 0.06 and 0.13 eV deeper than measured."}, "notes": ["Charges from +1 to −1 were calculated, in a supercell of 96 atoms whose images lie 10.0 Å apart. There, at one mean-value k-point, away from Γ, VASP relaxed eight defect structures with PBEsol, and then, with r²SCAN, the best at each charge that the defect held. A relaxation stops, often at its first step in the second functional, once it is predicted to gain under 4 meV more in the first or 8 meV in the second, and that gain is counted. One that runs out of steps may have up to 50 meV left. The size correction (after Kumagai and Oba) uses a static permittivity of 8.7 to 16.7 by axis.", "Only the nearest neighbours are listed, so longer bonds may be left out.", "In such a compound of Ta, HSE06's gap may be too wide as well as too narrow, and the levels' depths err with it.", "The remaining notes are on the crystal's structure and ground state.", "The gap in r²SCAN is typically 20 to 30% too narrow, by our tests.", "With spin–orbit coupling a gap in r²SCAN is usually too narrow, so it needn't be nearer the real one than the gap without."], "caution": "Some of these results are doubtful; see the notes after them.", "values": {"host_band_gap_eV": 2.69, "stable_charges": [0, -1], "transition_levels": [{"charges": "0/-1", "above_valence_band_eV": null, "below_conduction_band_eV": null}]}, "structure": {"cell": {"a": 2.891, "c": 10.48}, "sites": [["Li", "2a", 0, 0, 0], ["Ta", "2c", "1/3", "2/3", 0.25], ["O", "4f", "1/3", "2/3", 0.6227]], "relaxed_in": "r²SCAN", "starting_structure": "a calculated one from the Alexandria database"}, "ground_state": {"method": "r²SCAN", "program": "our DFT code", "energy_above_hull_meV_per_atom": 0, "magnetic_order": "none"}, "notes_on_the_results": {"notes": ["VASP then ran HSE06 on two of the defect's structures and on the perfect cell, with the atoms held. Those are the states that were stable in r²SCAN or might become so, and the hybrid hasn't tested any other charge. The valence-band top is the perfect cell's highest level, moved by r²SCAN's step from its k-point to the true top, and the gap of 2.7 eV is HSE06's by our DFT code. These values leave out spin–orbit coupling, which narrows the ground state's gap by 0.22 eV.", "A carrier is widely spread in the hybrid. In so small a cell its exchange with itself and the size correction then make its level too deep, so that isn't settled. In our tests such acceptors came out 0.15 to 0.35 eV deeper than measured.", "As the Fermi level rises through the gap, the defect's charge goes from 0 to −1. (0/−1) isn't settled, and came out 0.22 eV above the valence-band top and 2.47 eV below the conduction-band bottom. No positive state was found to be stable in the gap.", "Counting from the valence-band top, the study from r²SCAN's energies, in the same gap, has (0/−1) not settled.", "At a charge of −1, it has 3 Li at 2.04 Å and 3 Ta at 2.10 Å, where O had 3 Li at 2.11 Å and 3 Ta at 2.14 Å. At a charge of 0, with one unpaired electron, it has 3 Li at 2.06 Å and 3 Ta at 2.09 Å, where O had 3 Li at 2.11 Å and 3 Ta at 2.14 Å.", "At a charge of 0 a carrier has a wide orbital, which in so small a cell gains up to 0.14 eV too much by exchange with itself, so it may be bound that much less. At a charge of 0 the structure wasn't relaxed in the hybrid, and may spread the hole too far in so polar a crystal, so its level may be deeper."]}, "run_times": {"this_property": ["Our DFT code, r²SCAN single point (8 atoms, 192 k-points): 3 s on 4 vCPUs (Intel Xeon 6975P-C).", "Our DFT code, HSE06 single point with band energies (8 atoms, 192 k-points, bands at 3 k-points): 24 s on 16 vCPUs (AMD EPYC).", "Our DFT code, r²SCAN single point with band energies (8 atoms, 300 k-points, bands at 4 k-points): 6 s on 4 vCPUs (AMD EPYC).", "Our DFT code, r²SCAN DFPT Γ-point phonons, permittivity and Born charges with their ground state (8 atoms, 243 k-points, further k-points of its own for the field's response): 12 s on 16 vCPUs (AMD EPYC).", "pydefect, finite-size charge corrections, 16 runs: 2 to 3 s each on 4 vCPUs, summing to 37 s.", "Its runs, timed or not, include those on the perfect crystal, and the semilocal search for the defect's structures."]}}